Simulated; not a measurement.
{"formula": "In2SnBi", "space_group": "P4/mmm", "property": "plasma frequency and Fermi velocity", "method": {"name": "r²SCAN+rVV10", "program": "The DFT code and BoltzTraP2 26.3.1", "known_error": "In our tests on 28 metals, its plasma frequencies missed the measured ones by 13% in the median and were mostly too high, most of all in the magnets Fe and FeSn, at 1.7 and 2.6 times the measured."}, "notes": ["BoltzTraP2 interpolated the bands from 2940 irreducible k-points. The sums over the Fermi surface are at 300 K, without spin–orbit coupling. The plasma frequency is Drude's, unscreened. All electrons are taken to have one mean free path λ, which isn't calculated. Correlations that make electrons heavier are left out."], "structure": {"cell": {"a": 5.063, "c": 4.309}, "sites": [["In", "2e", 0, 0.5, 0.5], ["Sn", "1a", 0, 0, 0], ["Bi", "1c", 0.5, 0.5, 0]], "relaxed_in": "r²SCAN+rVV10", "starting_structure": "a calculated one from the Alexandria database"}, "values": {"plasma_frequency_eV": 8.16, "rms_fermi_velocity_1e5_m_per_s": 11.9, "resistivity_times_mean_free_path_1e-16_ohm_m2": 9.39, "lowest_plasma_frequency_eV": 8.1, "highest_plasma_frequency_eV": 8.19, "resistivity_times_mean_free_path_along_best_axis_1e-16_ohm_m2": 9.28, "resistivity_times_mean_free_path_along_worst_axis_1e-16_ohm_m2": 9.62}, "ground_state": {"method": "r²SCAN+rVV10", "program": "dft", "energy_above_hull_meV_per_atom": 108, "magnetic_order": "none"}, "notes_on_the_results": {"notes": ["The plasma frequency is 8.19 eV in the ab plane and 8.10 along c, with a root mean square of 8.16. On their own k-mesh, these sums have 0.49 states per eV and atom at the Fermi level.", "The resistivity times λ is 9.28 × 10⁻¹⁶ Ω m² in the ab plane and 9.62 along c, with a harmonic mean of 9.39."]}, "run_times": {"this_property": ["r²SCAN+rVV10 single point with band energies, 6 runs (4 atoms, 384 k-points): from 13 s (bands at 80 k-points) to 26 s (bands at 320 k-points) on 4 vCPUs (Intel Xeon), summing to 2.0 min.", "r²SCAN+rVV10 single point with band energies, 3 runs (4 atoms, 384 k-points): from 7 s (bands at 440 k-points) to 20 s (bands at 2,940 k-points) on 16 vCPUs (Intel Xeon), summing to 35 s.", "BoltzTraP2, band interpolation and Boltzmann transport, 5 runs (4 atoms, 6 bands): from 9 s (80 irreducible k-points) to 56 s (2,940 irreducible k-points) on 4 vCPUs (Intel Xeon), summing to 1.7 min.", "Together these used 24 vCPU-minutes."]}}